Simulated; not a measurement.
{"formula": "V5MoAl2", "space_group": "P-4m2", "property": "magnetic ordering temperature, exchange couplings and magnons", "method": {"name": "r²SCAN linear response, with a classical Monte Carlo", "program": "The DFT code and UppASD 6.0.2"}, "notes": ["The spins are turned slightly, with all the electrons free to relax, and the energy is mapped on E = −Σ J e·e over pairs of unit vectors, so a positive J favours parallel spins.", "The model leaves out anisotropy, which can hold a collinear order against a small gain.", "The Curie–Weiss temperature is much rougher than an ordering temperature, and can have the wrong sign where couplings compete.", "A coupling's neighbours are the number of such pairs that an atom of its first site has, on average.", "An element's sites are numbered as they come in the structure.", "The remaining notes are on the crystal's structure and ground state.", "r²SCAN can give a metal moments that are too large, or that the real one lacks, and can choose the wrong order."], "caution": "Some of these results are doubtful; see the notes after them.", "values": {"curie_temperature_K": null, "mean_field_temperature_K": null, "curie_weiss_temperature_K": 100, "model_keeps_the_order": false, "magnon_bandwidth_meV": null, "mean_spins_with_what_they_induce_μB": {"V1": 0.74, "V2": 0.5}, "chief_couplings": [{"pair": "V2–V2", "distance_Å": 2.37, "neighbours": 1, "J_meV": -7.5}, {"pair": "V2–V2", "distance_Å": 2.44, "neighbours": 1, "J_meV": -4.8}, {"pair": "V2–V2", "distance_Å": 2.9, "neighbours": 2, "J_meV": -3.2}, {"pair": "V2–V2", "distance_Å": 2.96, "neighbours": 2, "J_meV": -2.3}, {"pair": "V2–V2", "distance_Å": 4.81, "neighbours": 2, "J_meV": 2.5}, {"pair": "V2–V2", "distance_Å": 4.81, "neighbours": 4, "J_meV": -0.3}, {"pair": "V1–V2", "distance_Å": 2.96, "neighbours": 8, "J_meV": -1.8}, {"pair": "V1–V2", "distance_Å": 4.49, "neighbours": 8, "J_meV": 2.0}, {"pair": "V1–V2", "distance_Å": 4.49, "neighbours": 8, "J_meV": 1.3}, {"pair": "V1–V1", "distance_Å": 4.81, "neighbours": 2, "J_meV": 8.8}, {"pair": "V1–V1", "distance_Å": 4.81, "neighbours": 4, "J_meV": -2.2}]}, "structure": {"cell": {"a": 4.817, "c": 4.808}, "sites": [["V", "1a", 0, 0, 0], ["V", "4k", 0.2535, 0.5, 0.2538], ["Mo", "1d", 0, 0, 0.5], ["Al", "2g", 0, 0.5, 0.7535]], "relaxed_in": "r²SCAN", "starting_structure": "a calculated one from the Open Quantum Materials Database"}, "ground_state": {"method": "r²SCAN", "program": "dft", "energy_above_hull_meV_per_atom": 75, "magnetic_order": "ferromagnetic", "kind_of_order_is_decided_in_this_method": false}, "notes_on_the_results": {"notes": ["In this calculation it is a metal.", "All of one atom's couplings add up to: V1 +49.1, V2 +15.3 meV. The model fades them out between 12 and 24 Å, and each sum is of the faded ones, though the chief couplings are given whole. Couplings that aren't listed change these sums markedly.", "Cooled in UppASD, the model ends in a spiral or canted state, 0.28 meV per spin below this order. That gain is 2.4% of the cooled state's energy. In that state the V2–V2 pairs at 2.37 Å that are parallel in this order have a mean cosine of +0.17, and the V2–V2 pairs at 2.44 Å that are parallel in this order have a mean cosine of +0.17.", "In a classical Monte Carlo (UppASD) the cooled state orders at 71 K, against 107 K in mean field. Since that state isn't the collinear order that was calculated, neither of its temperatures is given as a value. Couplings from small turns may not hold so far from the calculated order, so they suggest only that turning some spins would lower it. Moments this small change their size as they turn, which the model leaves out, so the temperatures may be wrong by a factor of two or more.", "The response is on a k-mesh of 864 points, with a smearing of 0.1 eV.", "A metal's distant couplings converge slowly. In our test on 142 metals of up to 16 atoms, by the force theorem, a k-mesh 1.5 times as fine, with the couplings faded out by 36 Å, changed the mean-field temperature by a median 1%. It changed those stiffnesses and magnon speeds that we would give as values by a median 3%, and one in ten by over 14%, and it reversed the order's stability against small turns in 9 of the metals.", "The remaining notes are on the crystal's structure and ground state.", "The magnetic order is undecided, since the lowest states are too close to rank with confidence."]}, "run_times": {"this_property": ["r²SCAN single point (8 atoms, 128 k-points, spin-polarised, light settings): 9 s on 4 vCPUs (AMD EPYC).", "r²SCAN single point with exchange couplings (8 atoms, 864 k-points, spin-polarised): 31 min on 16 vCPUs (Intel Xeon).", "UppASD, classical Heisenberg Monte Carlo temperature scan with the model's ground state (5 spins and 6,342 couplings per cell, supercells of some thousands of spins): 11 min on 4 vCPUs (Intel Xeon).", "Together these used 9.1 vCPU-hours."]}}